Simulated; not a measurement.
{"title": "A matched pair for the selective deposition of HfO₂: HfCl₄, with SiMe₃(NMe₂) as the inhibitor, on O-covered Ru and on SiO₂", "precursor": "HfCl₄ [hafnium tetrachloride]", "inhibitor": "SiMe₃(NMe₂) [(dimethylamino)trimethylsilane]", "co-reactant": "H₂O [water]", "series": ["Selective deposition: HfCl₄ [hafnium tetrachloride], after SiMe₃(NMe₂) [(dimethylamino)trimethylsilane], on two surfaces. The first is each member in turn, and the second is amorphous SiO₂ with 4.1 OH per nm²"], "method": "Plane-wave PAW DFT, on periodic slabs. Learned potentials quenched any glass and proposed the poses and paths, and r²SCAN+rVV10 refined the lowest, so it gives the structures, bond lengths and charges. The other functionals' energies are single points on those structures, with hybrids only where the slab has a gap. A lower pose or path may exist, and only a few sorts of first reaction were searched. On a layer those were up to three sorts at what is left of the surface, and one attack on the inhibitor.", "known_errors": "Such calculations failed our test of whether they predict a measured selectivity. A kinetic rule, which we fixed beforehand, turned their energies into a call of growth on one surface, on the other, or with no selectivity. It was right for 22 of 50 published cases (44%), where always saying “no selectivity” is right for 25. Of the 25 selective cases it got 6 and had 3 backwards, and it called 9 of the other 25 selective. Where all the functionals agreed it was right for 19 of 38. On 24 further cases it got 11, as does that same guess. This tests the slabs, the energies and that rule together, and says nothing of any one energy's accuracy. The simpler comparisons of rates that are given here weren't tested themselves, and neither they nor the methods' agreement should be read as a forecast of whether or where a film grows. Each surface is one small, ideal patch, which is taken to stay as it is. A rate is that of the most reactive site that was found, however scarce, so a face with few such sites can seem as reactive as one with many. Steps, grain boundaries, dirt, later reactions, the precursor's decomposition in the gas and the growth of nuclei are left out, so a ratio of first steps' rates isn't a film's selectivity. This method's transition states missed our check against measurements: r²SCAN+rVV10 put 18 of 19, mostly of small molecules on silicon and metals, lower against the gas than experiments do, and was off by 0.38 eV on average (76% of their mean size, or 3.7 decades in a rate at 250 °C), and rev-vdW-DF2 by 0.30 eV (59%). A second check judged r²SCAN+rVV10's mean errors by pass marks that we fixed beforehand. Its measurements are mostly of small molecules, and its desorptions mostly of weakly bound ones, near 200 K. The 55 free-energy barriers to desorption from metals were 22% off, mostly too high, which passes, but is no better than guessing one value for all (rev-vdW-DF2 was 30% off, mostly too low, and misses). Without Au and Ag r²SCAN+rVV10's error is 32%, which would miss. The 31 on bare oxides and graphite were 18% off, which passes (rev-vdW-DF2 was 29% off, and misses). The 20 prefactors of desorption were 1.5 decades off, mostly too high, which only just passes, but is no better than guessing one value for all. The 16 free-energy barriers to a first reaction on metals were 26% off, mostly too low, which misses (rev-vdW-DF2 was 26% off, mostly too low, and misses). The 14 free-energy barriers to a layer's decomposition on metals were 51% off, mostly too high, which misses, and is no better than guessing one value for all (rev-vdW-DF2 was 50% off, and misses). The worst was four times too high, in a perfect layer that left its fragments no free site, and 3 more layers gave no value. The 10 chances that a precursor reacts at a collision were 4.2 decades off, too high in 8, which misses, and is no better than guessing one value for all (rev-vdW-DF2 was 4.0 decades off, too high in 8, and misses). About half of those references are our estimates from the dose that saturates a face, whereas the calculation is for its best site. The 12 chances that H₂ or CH₄ reacts at a collision with a metal were 1.6 decades off, too high in 12, which passes (rev-vdW-DF2 was 1.0 decades off, too high in 10, and passes). The 43 full layers' densities were 27% off, which misses. On metals the outcome was right for 42 of 43 molecules that react on heating, and 18 of 27 that leave whole, which misses. Another 5 of its slowest cases hadn't ended. No rate was checked for a precursor of Mo, Ru or Hf, on a native oxide, or for any precursor on a layer. The SiO₂ slab isn't in its lowest form. The values here count from the slab as it was prepared, unless they say otherwise.", "definitions": "Energies are electronic ones, in eV, with no zero-point term. A binding energy, a top and a reaction energy count from the surface and the molecule apart, and are negative where they lie lower. A reaction's top is its highest saddle, or what stands in for one, and its products may lie higher still. Its barrier is that top above the whole molecule's bound state, as it's given. No barrier was searched between that state and the gas or a path's start, so the desorption barrier is taken as the binding's size. A reaction's values are those of the site where its path was followed, and its product may lie lower at another. A table of the fastest reaction's rates takes each method's own fastest at each temperature. But on a layer each reaction's way in from the gas was followed too, and gives the top where it's the harder step. A layer's loss counts from the intact layer, with any co-reactant apart. It's that of one of the better-held molecules, so a weaker one may go sooner, and the last ones later. A method that has no value for it is given r²SCAN+rVV10's in the fates. Those and the uptakes are a freshly dosed layer's, before any co-reactant. A star marks what is bound to the surface, and ·H a molecule or ligand that has taken up a hydrogen.", "rates": {"about": "Rates are by transition-state theory, from each named method's energies on r²SCAN+rVV10's structures, with a value for each temperature. The spread is the range of the methods' logarithms. rev-vdW-DF2 and optB88-vdW are close kin, so their agreement shows little. Gases are ideal, with their translation, rigid rotation, symmetry number and spin. Calculated vibrations are r²SCAN+rVV10's harmonic ones, of the whole molecule and of the surface's light atoms that it engages. A small imaginary one counts as real, and any under 50 cm⁻¹ is raised to that. Vibrations from the clean face are r²SCAN+rVV10's harmonic ones for the same sort of state without the inhibitor, so they leave out any entropy that crowding takes. Estimated vibrations come from a rule of ours, which turns a gas's rigid motions into soft vibrations and is fitted to calculated ones, so their prefactors are only typical ones. On 919 calculated states, most of them outside that fit, it misses the free energy's thermal part by 12% on average (about 13-fold in a rate at 280 °C), and by far more with bulky ligands, so it's shifted to match a like calculated state where there is one. Every site is taken to cover 0.2 nm², to match the calculated one, to ignore its neighbours and to trap each molecule that strikes it while it's empty. Desorption follows from that by detailed balance. “At once” marks a constant over kT/h, about 10¹³ s⁻¹, where this theory fails and no spread is given. A reaction's rate is how fast an unreacted site is converted for good, if that were its only reaction. A product can fall back until its by-product leaves, or until a further step uses it up, which is assumed to take a second. Only the time that a site spends unreacted is counted, so a rate can exceed that step's. A layer's group that leaves as a molecule counts as lost only once it's in the gas. An H atom that splits off an arriving molecule on a metal is assumed not to return. The rate includes the wait for a molecule, so it can't exceed the collisions, and methods that all reach that limit may still differ on the barrier. Tunnelling, other conformers and a weakly bound molecule's free gliding are left out, so the spread isn't the whole error. These are single steps on an ideal face, and not rates of growth.", "celsius": [150, 250, 350], "pressures_Pa": {"inhibitor": 100, "co-reactant": 100}}, "surfaces": {"O-covered Ru": {"is": "Ru(0001), with a quarter layer of O in hcp hollows (2×2)", "work_function_eV": {"r²SCAN+rVV10": 5.29}}, "SiO₂": {"is": "amorphous SiO₂ with 4.1 OH per nm²", "note": "This is one patch of 1.5 nm² of one glass, whose sites differ from each other and from other patches'. It has strained small rings, and hollows about 5 Å deep.", "slab's_band_edges_from_the_vacuum_eV": {"r²SCAN+rVV10": {"highest_filled": -8.15, "lowest_empty": -1.93}, "HSE06-D3(BJ)": {"highest_filled": -9.09, "lowest_empty": -1.75}}}}, "precursor_on_the_clean_surfaces": {"O-covered Ru": {"cell": "1.01 nm², 68 atoms before the gas, 3×3 k-points and 540 eV", "whole_molecule": {"held_by": "1 bond between its Hf and the face's O, 1 bond between its Hf and the face's Ru and 4 bonds between its Cl and the face's Ru", "shortest_distances_Å": {"its Hf to the face's O": 2.01, "its Hf to the face's Ru": 2.74, "its Cl to the face's Ru": 2.49}, "its_most_stretched_bond": "Hf–Cl, by 10%", "bader_charge_of_the_bound_molecule_e": 0.0, "binding_energy_eV": {"r²SCAN+rVV10": -2.82, "rev-vdW-DF2": -2.3, "optB88-vdW": -2.34, "spread": "0.52 eV (18%)"}, "vibrations": "calculated", "desorption": {"log10_prefactor_per_second_at_250_C": 16.9, "log10_rate_constant_per_second": {"r²SCAN+rVV10": [-15.4, -9.2, -5.0], "rev-vdW-DF2": [-9.2, -4.1, -0.8], "optB88-vdW": [-9.6, -4.5, -1.1], "spread": [6.2, 5.1, 4.2]}}}, "fastest_reaction_by_r²SCAN+rVV10_at_250_C": {"equation": "HfCl₄ → HfCl₃* + Cl*", "doubts": ["Its top is the highest structure on the lowest way through all that DFT's search calculated, and may be no true saddle.", "Some of these results are doubtful; see the notes after them."], "sort": "scission of its Hf–Cl bond", "lengths_at_its_top_Å": {"Hf–Cl, parting": 3.56}, "bader_charge_of_the_gas's_atoms_at_its_end_e": 0.06, "top_eV": {"r²SCAN+rVV10": -2.53, "rev-vdW-DF2": -2.07, "optB88-vdW": -2.03, "spread": "0.50 eV (20%)"}, "reaction_energy_eV": {"r²SCAN+rVV10": -2.74, "rev-vdW-DF2": -2.3, "optB88-vdW": -2.25, "spread": "0.49 eV (18%)"}, "vibrations": "calculated", "log10_prefactor_per_second_at_250_C": 12.6, "notes_on_the_results": {"doubts": ["An approximate top stands in for its transition state, so its rate is rough. By r²SCAN+rVV10 at 250 °C its product mostly falls back, so its rate rests on the assumed further step, and would be higher if that is quicker.", "Its reaction energy is that of a lower form of the product, to which no way was calculated."]}}, "log10_rate_of_the_fastest_reaction_per_site_per_second": {"r²SCAN+rVV10": [-1.0, -0.8, -0.7], "rev-vdW-DF2": [0.0, 0.0, 0.0], "optB88-vdW": [-1.0, -0.8, -0.7], "spread": [1.0, 0.8, 0.7]}}, "SiO₂": {"cell": "1.45 nm², 101 atoms before the gas, 1×1 k-points and 540 eV", "whole_molecule": {"held_by": "2 bonds between its Hf and the face's O and 2 hydrogen bonds between its Cl and the face's H", "shortest_distances_Å": {"its Hf to the face's O": 2.32, "its Cl to the face's H": 2.36}, "its_most_stretched_bond": "Hf–Cl, by 6%", "bader_charge_of_the_bound_molecule_e": -0.04, "binding_energy_eV": {"r²SCAN+rVV10": -1.32, "rev-vdW-DF2": -1.03, "optB88-vdW": -1.28, "HSE06-D3(BJ)": -1.36, "ωB97M-V": -1.44, "spread": "0.41 eV (31%)"}, "vibrations": "calculated", "desorption": {"log10_prefactor_per_second_at_250_C": 17.4, "log10_rate_constant_per_second": {"r²SCAN+rVV10": [3.0, 5.7, 7.6], "rev-vdW-DF2": [6.4, 8.5, 9.9], "optB88-vdW": [3.5, 6.2, 8.0], "HSE06-D3(BJ)": [2.5, 5.4, 7.3], "ωB97M-V": [1.6, 4.6, 6.7], "spread": [4.8, 3.9, 3.2]}}}, "fastest_reaction_by_r²SCAN+rVV10_at_250_C": {"equation": "O–H* + HfCl₄ → O–HfCl₃* + HCl", "sort": "exchange of its Cl with the face's O–H", "lengths_at_its_top_Å": {"O–H, parting": 1.39, "H–Cl, forming": 1.43, "Hf–O, forming": 2.1}, "top_eV": {"r²SCAN+rVV10": -0.73, "rev-vdW-DF2": -0.47, "optB88-vdW": -0.69, "HSE06-D3(BJ)": -0.73, "ωB97M-V": -0.72, "spread": "0.26 eV (36%)"}, "reaction_energy_with_the_by_product_in_the_gas_eV": {"r²SCAN+rVV10": -0.56, "rev-vdW-DF2": -0.43, "optB88-vdW": -0.59, "HSE06-D3(BJ)": -0.66, "ωB97M-V": -0.67, "spread": "0.24 eV (43%)"}, "desorption_barrier_of_the_by_product_eV": {"r²SCAN+rVV10": 0.5, "rev-vdW-DF2": 0.4, "optB88-vdW": 0.49, "HSE06-D3(BJ)": 0.43, "ωB97M-V": 0.49, "spread": "0.10 eV (20%)"}, "vibrations": "calculated", "log10_prefactor_per_second_at_250_C": 12.5}, "log10_rate_of_the_fastest_reaction_per_site_per_second": {"r²SCAN+rVV10": [4.2, 4.1, 4.0], "rev-vdW-DF2": [4.1, 3.7, 3.1], "optB88-vdW": [4.2, 4.1, 4.0], "HSE06-D3(BJ)": [4.2, 4.1, 4.0], "ωB97M-V": [4.1, 4.1, 4.0], "spread": [0.1, 0.4, 0.9]}}}, "inhibitor_on_the_clean_surfaces": {"O-covered Ru": {"cell": "1.01 nm², 68 atoms before the gas, 3×3 k-points and 540 eV", "whole_molecule": {"held_by": "no bond or hydrogen bond, going by distances", "shortest_distances_Å": {"its H to the face's Ru": 2.05}, "bader_charge_of_the_bound_molecule_e": 0.13, "binding_energy_eV": {"r²SCAN+rVV10": -1.21, "rev-vdW-DF2": -0.91, "optB88-vdW": -1.03, "spread": "0.30 eV (25%)"}, "vibrations": "calculated", "desorption": {"log10_prefactor_per_second_at_250_C": 18.6, "log10_rate_constant_per_second": {"r²SCAN+rVV10": [5.0, 7.7, 9.4], "rev-vdW-DF2": [8.6, 10.6, 11.8], "optB88-vdW": [7.1, 9.3, 10.8], "spread": [3.6, 2.9, 2.4]}}}, "fastest_reaction_by_r²SCAN+rVV10_at_250_C": {"equation": "SiMe₃(NMe₂) → C₅H₁₄NSi* + H*, by C–H scission, on the face's metal atoms", "doubts": ["Some of these results are doubtful; see the notes after them."], "sort": "scission of one of its C–H bonds on the face's metal atoms", "lengths_at_its_top_Å": {"C–H, parting": 1.75}, "bader_charge_of_the_gas's_atoms_at_its_end_e": -0.01, "barrier_eV": {"r²SCAN+rVV10": 0.51, "rev-vdW-DF2": 0.36, "optB88-vdW": 0.42, "spread": "0.15 eV (29%)"}, "top_eV": {"r²SCAN+rVV10": -0.7, "rev-vdW-DF2": -0.54, "optB88-vdW": -0.62, "spread": "0.16 eV (23%)"}, "vibrations": "calculated", "log10_prefactor_per_second_at_250_C": 13.9, "notes_on_the_results": {"doubts": ["By r²SCAN+rVV10 at 250 °C its H could return within a second, so its rate holds only if that H is carried off."]}}, "log10_rate_of_the_fastest_reaction_per_site_per_second": {"r²SCAN+rVV10": [5.4, 5.3, 5.3], "rev-vdW-DF2": [5.4, 5.3, 4.9], "optB88-vdW": [5.4, 5.3, 5.2], "spread": [0.0, 0.0, 0.4]}, "other_reactions": [{"equation": "SiMe₃(NMe₂) → SiMe₃* + NMe₂*", "doubts": ["Some of these results are doubtful; see the notes after them."], "r²SCAN+rVV10": {"top_eV": -0.62}, "notes_on_the_results": {"doubts": ["A stretch of its way has no located saddle, and a higher one may lie there.", "Its reaction energy is that of a lower form of the product, to which no way was calculated."]}}]}, "SiO₂": {"cell": "1.45 nm², 101 atoms before the gas, 1×1 k-points and 540 eV", "whole_molecule": {"held_by": "1 hydrogen bond between its N and the face's H", "shortest_distances_Å": {"its N to the face's H": 1.61}, "its_most_stretched_bond": "Si–N, by 3%", "bader_charge_of_the_bound_molecule_e": 0.12, "binding_energy_eV": {"r²SCAN+rVV10": -1.08, "rev-vdW-DF2": -1.06, "optB88-vdW": -1.3, "HSE06-D3(BJ)": -1.18, "ωB97M-V": -1.06, "spread": "0.24 eV (22%)"}, "vibrations": "calculated", "desorption": {"log10_prefactor_per_second_at_250_C": 18.4, "log10_rate_constant_per_second": {"r²SCAN+rVV10": [6.5, 8.8, 10.3], "rev-vdW-DF2": [9.0, 10.5], "optB88-vdW": [4.0, 6.7, 8.6], "HSE06-D3(BJ)": [5.4, 9.6], "ωB97M-V": [6.9, 9.1, 10.6]}}}, "fastest_reaction_by_r²SCAN+rVV10_at_250_C": {"equation": "O–H* + SiMe₃(NMe₂) → O–SiMe₃* + HNMe₂", "doubts": ["Some of these results are doubtful; see the notes after them."], "sort": "exchange of its NMe₂ with the face's O–H", "lengths_at_its_top_Å": {"O–H, parting": 2.16, "H–N, forming": 1.02, "Si–O, forming": 1.93}, "barrier_eV": {"r²SCAN+rVV10": 0.45, "rev-vdW-DF2": 0.48, "optB88-vdW": 0.43, "HSE06-D3(BJ)": 0.54, "ωB97M-V": 0.38, "spread": "0.16 eV (36%)"}, "top_eV": {"r²SCAN+rVV10": -0.64, "rev-vdW-DF2": -0.59, "optB88-vdW": -0.87, "HSE06-D3(BJ)": -0.64, "ωB97M-V": -0.68, "spread": "0.28 eV (44%)"}, "reaction_energy_with_the_by_product_in_the_gas_eV": {"r²SCAN+rVV10": -0.99, "rev-vdW-DF2": -0.92, "optB88-vdW": -1.02, "HSE06-D3(BJ)": -1.01, "ωB97M-V": -1.0, "spread": "0.10 eV (10%)"}, "desorption_barrier_of_the_by_product_eV": {"r²SCAN+rVV10": 0.51, "rev-vdW-DF2": 0.47, "optB88-vdW": 0.66, "HSE06-D3(BJ)": 0.54, "ωB97M-V": 0.54, "spread": "0.19 eV (37%)"}, "vibrations": "calculated", "log10_prefactor_per_second_at_250_C": 12.1, "notes_on_the_results": {"doubts": ["An approximate top stands in for its transition state, so its rate is rough.", "Its top is a saddle that a separate search of ours found, and wasn't converged again here."]}}, "log10_rate_of_the_fastest_reaction_per_site_per_second": {"r²SCAN+rVV10": [4.4, 3.3, 2.6], "rev-vdW-DF2": [3.8, 2.8, 2.2], "optB88-vdW": [5.2, 5.1, 4.4], "HSE06-D3(BJ)": [4.1, 3.3, 2.6], "ωB97M-V": [4.8, 3.7, 2.9], "spread": [1.4, 2.3, 2.2]}}}, "inhibitor_layers": {"O-covered Ru": {"form": "a layer of SiC₃H₉ and C₂H₆N from SiMe₃(NMe₂), held by Si–O bonds (SiMe₃(NMe₂) → SiC₃H₉* + C₂H₆N*)", "molecules_in_the_cell": 2, "molecules_per_nm2": 1.1, "height_Å": 3.8, "bonds_to_the_face_of_its_largest_fragment": {"Si–O": {"for_each_molecule": 1.0, "mean_Å": 1.68}}, "share_of_the_face_hidden_from_above": 0.61, "widest_opening_from_above_Å": 3.3, "widest_opening_with_one_missing_Å": 7.5, "energy_of_adding_the_first_eV": {"r²SCAN+rVV10": -2.33, "rev-vdW-DF2": -1.96, "optB88-vdW": -2.05, "spread": "0.37 eV (16%)"}, "loss_by_heat": {"equation": "C₃H₉Si* → CH₃* + C₂H₆Si*", "doubts": ["Only the scission of one of each molecule's Si–C bonds was searched. Its other bonds may part far sooner.", "Some of these results are doubtful; see the notes after them."], "top_eV": {"r²SCAN+rVV10": 0.99, "rev-vdW-DF2": 1.04, "optB88-vdW": 1.17, "spread": "0.18 eV (18%)"}, "reaction_energy_eV": {"r²SCAN+rVV10": 0.81, "rev-vdW-DF2": 0.87, "optB88-vdW": 1.05, "spread": "0.24 eV (30%)"}, "vibrations": "calculated and estimated", "log10_rate_of_crossing_its_top_per_molecule_per_second": {"r²SCAN+rVV10": [1.5, 3.6, 5.1], "rev-vdW-DF2": [0.9, 3.2, 4.7], "optB88-vdW": [-0.7, 1.9, 3.7], "spread": [2.2, 1.7, 1.4]}, "notes_on_the_results": {"doubts": ["By r²SCAN+rVV10 at 250 °C its product mostly falls back, so its rate of crossing is an upper limit on its decomposing by this path.", "In C₃H₉Si* → CH₃* + C₂H₆Si* nothing was followed to the gas. Its products lie where the path ended, which may be far above their lowest places. So the molecule may decompose nearly as fast as it crosses that top."]}}}, "SiO₂": {"form": "a layer of SiC₃H₉ from SiMe₃(NMe₂), held by Si–O bonds, in place of some of the face's H (SiMe₃(NMe₂) + H* → SiC₃H₉* + C₂H₇N)", "molecules_in_the_cell": 4, "molecules_per_nm2": 2.8, "height_Å": 3.1, "bonds_to_the_face": {"Si–O": {"for_each_molecule": 1.0, "mean_Å": 1.67}}, "share_of_the_face_hidden_from_above": 0.79, "widest_opening_from_above_Å": 3.2, "widest_opening_with_one_missing_Å": 5.1, "face's_protons_left_in_the_cell": {"O–H": 2}, "energy_of_adding_the_first_eV": {"r²SCAN+rVV10": -1.06, "rev-vdW-DF2": -0.97, "optB88-vdW": -1.11, "HSE06-D3(BJ)": -1.12, "ωB97M-V": -1.06, "spread": "0.15 eV (14%)"}, "loss_by_heat": {"equation": "C₃H₉OSi* + H* → C₃H₁₀OSi", "doubts": ["Some of these results are doubtful; see the notes after them."], "top_eV": {"r²SCAN+rVV10": 1.49, "rev-vdW-DF2": 1.39, "optB88-vdW": 1.46, "HSE06-D3(BJ)": 1.59, "ωB97M-V": 1.52, "spread": "0.20 eV (13%)"}, "reaction_energy_with_the_by_product_in_the_gas_eV": {"r²SCAN+rVV10": 2.16, "rev-vdW-DF2": 1.95, "optB88-vdW": 2.21, "HSE06-D3(BJ)": 2.31, "ωB97M-V": 2.17, "spread": "0.36 eV (17%)"}, "vibrations": "calculated and estimated", "log10_rate_per_molecule_per_second": {"r²SCAN+rVV10": [-5.6, -1.4, 1.1], "rev-vdW-DF2": [-3.7, -0.4, 1.9], "optB88-vdW": [-6.0, -1.5, 1.2], "HSE06-D3(BJ)": [-7.2, -2.5, 0.2], "ωB97M-V": [-5.7, -1.7, 0.8], "spread": [3.5, 2.1, 1.7]}, "notes_on_the_results": {"doubts": ["Its top has no imaginary vibration among the atoms that were moved, so it's very flat, or needs more of the face to move.", "A path with a saddle 0.28 eV lower was passed over, for its poorer product or its other stages.", "The step C₃H₉OSi* + H* → C₃H₁₀OSi uses up a cell's 2 remaining acidic H, so by itself it can take at most 2 of its 4 molecules, and only thins the layer.", "The layer is crowded, in that its weakest molecule gains 0.4 eV less than a lone one in r²SCAN+rVV10. Any one molecule's loss can relieve that, so a fast loss may only thin the layer."]}}, "loss_by_H₂O": {"equation": "C₃H₉Si* + H₂O → C₃H₁₀OSi + H*", "doubts": ["Some of these results are doubtful; see the notes after them."], "top_eV": {"rev-vdW-DF2": 1.15, "ωB97M-V": 1.22}, "reaction_energy_with_the_by_product_in_the_gas_eV": {"rev-vdW-DF2": 0.29, "optB88-vdW": 0.51, "HSE06-D3(BJ)": 0.46, "ωB97M-V": 0.45}, "vibrations": "calculated", "log10_rate_per_molecule_per_second": {"rev-vdW-DF2": [-12.5, -9.8], "HSE06-D3(BJ)": [-14.0, -11.0, -9.0], "ωB97M-V": [-13.4, -10.5, -8.6]}, "notes_on_the_results": {"doubts": ["The layer is crowded, in that its weakest molecule gains 0.4 eV less than a lone one in r²SCAN+rVV10. Any one molecule's loss can relieve that, so a fast loss may only thin the layer."]}}}}, "precursor_on_a_full_layer": {"O-covered Ru": {"note": "These take the layer as given, though r²SCAN+rVV10 doesn't show it to stay at 150 or 250 or 350 °C.", "cell": "1.76 nm², with 163 atoms in the slab and its layer, 2×2 k-points and a cutoff of 540 eV", "doubts": ["Some of these results are doubtful; see the notes after them."], "not_searched": ["No further reaction was searched, since in the learned potential the precursor reacts freely with the face itself."], "whole_molecule": {"held_by": "bonding of its Hf to the face's O, bonding of its Hf to the face's Ru and bonding of its Cl to the face's Ru", "shortest_distances_Å": {"its Cl to the face's Ru": 2.46, "its Hf to the face's Ru": 2.78, "its Hf to the face's O": 2.06}, "height_of_its_Hf_above_the_undisturbed_layer's_highest_heavy_atom_Å": -1.4, "bader_charge_of_the_bound_molecule_e": -0.15, "binding_energy_eV": {"r²SCAN+rVV10": -2.28, "rev-vdW-DF2": -1.8, "optB88-vdW": -1.92, "spread": "0.48 eV (21%)"}, "vibrations": "estimated", "desorption": {"log10_prefactor_per_second_at_250_C": 17.5, "log10_rate_constant_per_second": {"r²SCAN+rVV10": [-9.0, -3.9, -0.5], "rev-vdW-DF2": [-3.2, 0.8, 3.4], "optB88-vdW": [-4.6, -0.4, 2.5], "spread": [5.8, 4.7, 3.9]}}}, "fastest_reaction_by_r²SCAN+rVV10_at_250_C": {"equation": "HfCl₄ → HfCl₃* + Cl*", "doubts": ["Some of these results are doubtful; see the notes after them."], "sort": "scission of its Hf–Cl bond", "lengths_at_its_top_Å": {"Hf–Cl, parting": 3.2}, "reaction_energy_eV": {"r²SCAN+rVV10": -2.05, "rev-vdW-DF2": -1.58, "optB88-vdW": -1.65, "spread": "0.47 eV (23%)"}, "vibrations": "from the clean face and estimated", "log10_prefactor_per_second_at_250_C": 13.1, "notes_on_the_results": {"doubts": ["By r²SCAN+rVV10 at 250 °C its product mostly falls back, so its rate rests on the assumed further step, and would be higher if that is quicker."]}}, "notes_on_the_results": {"doubts": ["The search moved inhibitors by up to 1.6 Å across the face, and the energies include that. No barrier to those moves was calculated, so the layer may block more than this shows."]}}, "SiO₂": {"note": "These take the layer as given, though r²SCAN+rVV10 doesn't show it to stay at 350 °C.", "cell": "1.45 nm², with 149 atoms in the slab and its layer, 1×1 k-points and a cutoff of 540 eV", "whole_molecule": {"held_by": "no bond or hydrogen bond, going by distances", "shortest_distances_Å": {"its Hf to an inhibitor's C": 2.93}, "height_of_its_Hf_above_the_undisturbed_layer's_highest_heavy_atom_Å": 0.3, "bader_charge_of_the_bound_molecule_e": -0.02, "binding_energy_eV": {"r²SCAN+rVV10": -0.53, "rev-vdW-DF2": -0.39, "optB88-vdW": -0.66, "HSE06-D3(BJ)": -0.67, "ωB97M-V": -0.62, "spread": "0.28 eV (53%)"}, "vibrations": "estimated", "desorption": {"log10_prefactor_per_second_at_250_C": 16.5, "log10_rate_constant_per_second": {"r²SCAN+rVV10": [11.5, 12.5, 13.1], "rev-vdW-DF2": ["at once", "at once", "at once"], "optB88-vdW": [11.3, 12.1], "HSE06-D3(BJ)": [9.8, 11.1, 12.0], "ωB97M-V": [10.4, 11.6, 12.4]}}}, "fastest_reaction_by_r²SCAN+rVV10_at_250_C": {"equation": "O–H* + HfCl₄ → O–HfCl₃* + HCl", "doubts": ["Some of these results are doubtful; see the notes after them."], "sort": "exchange of its Cl with the face's O–H", "lengths_at_its_top_Å": {"O–H, parting": 1.55, "H–Cl, forming": 1.36, "Hf–O, forming": 2.05}, "vibrations": "calculated and from the clean face and estimated", "log10_prefactor_per_second_at_250_C": 11.6, "notes_on_the_results": {"doubts": ["Its product is a lower form that another search met, perhaps at another place, and no path to that form was searched."]}}, "other_reactions": [{"equation": "O–[C₃H₉Si]* + HfCl₄ → O–HfCl₃* + [C₃H₉Si]Cl, where the inhibitor's group is in square brackets", "doubts": ["Some of these results are doubtful; see the notes after them."], "notes_on_the_results": {"doubts": ["Its saddle wasn't followed down to the reactants and the products.", "Its product is a lower form that another search met, perhaps at another place, and no path to that form was searched."]}}]}}, "precursor_on_a_layer_with_one_molecule_missing": {"O-covered Ru": {"note": "These take the layer as given, though r²SCAN+rVV10 doesn't show it to stay at 150 or 250 or 350 °C.", "cell": "1.76 nm², with 141 atoms in the slab and its layer, 2×2 k-points and a cutoff of 540 eV", "not_searched": ["No further reaction was searched, since in the learned potential the precursor reacts freely with the face itself."], "whole_molecule": {"held_by": "bonding of its Hf to the face's O, bonding of its Hf to the face's Ru and bonding of its Cl to the face's Ru", "shortest_distances_Å": {"its Cl to the face's Ru": 2.48, "its Hf to the face's Ru": 2.69, "its Hf to the face's O": 2.02}, "height_of_its_Hf_above_the_undisturbed_layer's_highest_heavy_atom_Å": -1.2, "bader_charge_of_the_bound_molecule_e": -0.1, "binding_energy_eV": {"r²SCAN+rVV10": -3.02, "rev-vdW-DF2": -2.5, "optB88-vdW": -2.59, "spread": "0.52 eV (17%)"}, "vibrations": "estimated", "desorption": {"log10_prefactor_per_second_at_250_C": 17.5, "log10_rate_constant_per_second": {"r²SCAN+rVV10": [-17.7, -11.0, -6.4], "rev-vdW-DF2": [-11.6, -6.0, -2.3], "optB88-vdW": [-6.9, -3.0]}}}, "fastest_reaction_by_r²SCAN+rVV10_at_250_C": {"equation": "HfCl₄ → HfCl₃* + Cl*", "doubts": ["Some of these results are doubtful; see the notes after them."], "sort": "scission of its Hf–Cl bond", "lengths_at_its_top_Å": {"Hf–Cl, parting": 3.77}, "barrier_eV": {"r²SCAN+rVV10": 0.59, "rev-vdW-DF2": 0.48, "optB88-vdW": 0.47, "spread": "0.12 eV (20%)"}, "top_eV": {"r²SCAN+rVV10": -2.43, "rev-vdW-DF2": -2.02, "optB88-vdW": -2.12, "spread": "0.41 eV (17%)"}, "reaction_energy_eV": {"r²SCAN+rVV10": -2.72, "rev-vdW-DF2": -2.28, "optB88-vdW": -2.33, "spread": "0.44 eV (16%)"}, "vibrations": "from the clean face and estimated", "log10_prefactor_per_second_at_250_C": 13.1, "notes_on_the_results": {"doubts": ["By r²SCAN+rVV10 at 250 °C its product mostly falls back, so its rate rests on the assumed further step, and would be higher if that is quicker."]}}, "log10_rate_of_the_fastest_reaction_per_site_per_second": {"r²SCAN+rVV10": [-3.5, -2.7, -2.2], "rev-vdW-DF2": [-2.6, -2.0, -1.6], "optB88-vdW": [-3.1, -2.4, -1.9], "spread": [0.9, 0.7, 0.6]}}, "SiO₂": {"note": "These take the layer as given, though r²SCAN+rVV10 doesn't show it to stay at 350 °C.", "cell": "1.45 nm², with 137 atoms in the slab and its layer, 1×1 k-points and a cutoff of 540 eV", "whole_molecule": {"held_by": "bonding of its Hf to the face's O", "shortest_distances_Å": {"its Hf to the face's O": 2.35}, "height_of_its_Hf_above_the_undisturbed_layer's_highest_heavy_atom_Å": -0.4, "bader_charge_of_the_bound_molecule_e": -0.06, "binding_energy_eV": {"r²SCAN+rVV10": -0.91, "rev-vdW-DF2": -0.67, "optB88-vdW": -0.95, "HSE06-D3(BJ)": -0.96, "ωB97M-V": -1.04, "spread": "0.37 eV (41%)"}, "vibrations": "estimated", "desorption": {"log10_prefactor_per_second_at_250_C": 17.4, "log10_rate_constant_per_second": {"r²SCAN+rVV10": [6.4, 8.5, 9.9], "rev-vdW-DF2": [9.2, 10.8, 11.9], "optB88-vdW": [5.9, 8.1, 9.6], "HSE06-D3(BJ)": [5.8, 8.0], "ωB97M-V": [4.8, 7.2, 8.8]}}}, "fastest_reaction_by_r²SCAN+rVV10_at_250_C": {"equation": "O–H* + HfCl₄ → O–HfCl₃* + HCl", "sort": "exchange of its Cl with the face's O–H", "lengths_at_its_top_Å": {"O–H, parting": 1.37, "H–Cl, forming": 1.45, "Hf–O, forming": 2.12}, "barrier_eV": {"r²SCAN+rVV10": 0.69, "rev-vdW-DF2": 0.6, "optB88-vdW": 0.62, "HSE06-D3(BJ)": 0.71, "ωB97M-V": 0.82, "spread": "0.22 eV (32%)"}, "top_eV": {"r²SCAN+rVV10": -0.22, "rev-vdW-DF2": -0.07, "optB88-vdW": -0.33, "HSE06-D3(BJ)": -0.25, "ωB97M-V": -0.23, "spread": "0.26 eV (118%)"}, "desorption_barrier_of_the_by_product_eV": {"r²SCAN+rVV10": 0.49, "rev-vdW-DF2": 0.39, "optB88-vdW": 0.46, "HSE06-D3(BJ)": 0.42, "ωB97M-V": 0.45, "spread": "0.10 eV (20%)"}, "vibrations": "calculated and from the clean face and estimated", "log10_prefactor_per_second_at_250_C": 13.1}, "log10_rate_of_the_fastest_reaction_per_site_per_second": {"r²SCAN+rVV10": [2.7, 2.1, 1.7], "rev-vdW-DF2": [1.0, 0.7, 0.6], "optB88-vdW": [3.8, 3.1, 2.6], "HSE06-D3(BJ)": [3.1, 2.5, 2.0], "ωB97M-V": [2.8, 2.2, 1.8], "spread": [2.8, 2.4, 2.0]}, "other_reactions": [{"equation": "O–[C₃H₉Si]* + HfCl₄ → O–HfCl₃* + [C₃H₉Si]Cl, where the inhibitor's group is in square brackets", "r²SCAN+rVV10": {"top_eV": 0.65}}]}}, "comparison": {"about": "These are calculated steps on ideal slabs, and no forecast of whether or where a film grows, even where the methods agree. A rule that we built on such steps called 22 of 50 published cases of selective deposition rightly (44%), where always saying “no selectivity” gets 25. What follows comes from the same states as the rates above. The precursor's uptake is how often an empty site gains it for at least a second. Where the bound molecule stays that long, every collision is assumed to count, less any that a calculated saddle before that state turns back. Otherwise it's the collisions times the chance of its likeliest reaction that leaves its central atom there. It has a range where a product can fall back or carry that atom off, or where the whole molecule, if it ignored its neighbours, would fill most sites but leaves within a second, as the further step that uses that state up takes a second or no time. Where r²SCAN+rVV10 has a by-product leave within that second, its calculated exit is the further step, and gives no range. By our own criterion the inhibitor stays where a lone molecule takes the layer's form within 100 s at 100 Pa, and then can't return to the gas within a second. A form that loses an H to a metal, or an acidic one to a bare metallic nitride's N or a metal's adsorbed O (whose hop to the metal is assumed), stays instead unless it's over 0.2 eV uphill in free energy, with that H adsorbed or gone as H₂ at 0.1 Pa, and always where we lack the H's energy. The layer is then taken to be complete, unless heat removes one of its molecules, or takes one over the top of a scission on a metal (other than a β hydrogen's), within a second, which may only thin it, and the precursor then has no rate. Nor has it where a form that wouldn't last crosses such a top, or loses one of two fragments other than H, sooner than it returns to the gas. Otherwise, where no form stays the surface is taken to be clean, though a few molecules may still break there, and where only another form does, whose layer wasn't calculated, the precursor has no rate. A layer is full by our own cut-off on what a further molecule gains, and a missing molecule's site is as it was before the inhibitor came. Further bonds, cross-links and reactions of a molecule's leftover ligands are left out, and only a few sorts of loss were searched. A form that has given off a by-product is assumed not to return, though on a hydroxylated oxide it might, by taking a neighbouring OH's proton.", "the_inhibitor's_fate": {"O-covered Ru": {"note": "These leave out a possible way of decomposing, which wasn't searched.", "r²SCAN+rVV10": ["thins or decomposes", "thins or decomposes", "thins or decomposes"], "rev-vdW-DF2": ["thins or decomposes", "thins or decomposes", "thins or decomposes"], "optB88-vdW": ["stays", "thins or decomposes", "thins or decomposes"]}, "SiO₂": {"r²SCAN+rVV10": ["stays", "stays", "is thinned by heat"], "rev-vdW-DF2": ["stays", "stays", "is thinned by heat"], "optB88-vdW": ["stays", "stays", "is thinned by heat"], "HSE06-D3(BJ)": ["stays", "stays", "is thinned by heat"], "ωB97M-V": ["stays", "stays", "is thinned by heat"]}}, "log10_of_the_precursor's_uptake_on_O-covered Ru_over_that_on_SiO₂": {"without the inhibitor": {"r²SCAN+rVV10": [0.0, 0.0, 0.0], "rev-vdW-DF2": [0.1, 0.4, 1.0], "optB88-vdW": [0.0, 0.0, 0.1], "spread": [0.1, 0.4, 1.0]}}, "at_250_C": {"the inhibitor": "By r²SCAN+rVV10, on O-covered Ru the inhibitor thins or decomposes, and on SiO₂ it stays. On O-covered Ru heat breaks up a better-held molecule of the layer in very roughly 10^-4 s (C₃H₉Si* → CH₃* + C₂H₆Si*, +0.8 eV), though its fragments may rejoin. What that leaves can differ from the calculated gap. On SiO₂ the inhibitor's own barrier is rough, as its top is no saddle. On SiO₂ heat removes a better-held molecule of the layer in very roughly 10^1 s (C₃H₉OSi* + H* → C₃H₁₀OSi, +2.2 eV), but that uses up the acidic H, and so only thins it. What that leaves can differ from the calculated gap. On SiO₂ one more molecule would still lower the free energy, by about 0.5 eV. On SiO₂ our full layer is denser than most measured trimethylsilyl layers on silica, so a real one may block far less.", "without the inhibitor": "By r²SCAN+rVV10, on O-covered Ru the precursor binds by 2.8 eV and stays, and is assumed to be taken up at every collision, which is an upper limit, as any barrier on its way in is left out. On SiO₂ the precursor is taken up by reacting (O–H* + HfCl₄ → O–HfCl₃* + HCl), at about 10^4 s⁻¹. Its calculated uptake is within tenfold on the two by all 3 methods. It's over 1 s⁻¹ on both by all 3 methods."}}, "run_times": {"about": "Measured hours of all the calculations that this pair draws on, most of which other records share. A card is a GPU.", "programs": ["dft", "dft", "PET-MAD-S 1.6.0", "dft-python", "simple-dftd3 1.7"], "r²SCAN+rVV10": {"core_hours": 1412.41}, "rev-vdW-DF2": {"core_hours": 200.74}, "optB88-vdW": {"core_hours": 217.6}, "HSE06-D3(BJ)": {"core_hours": 7.78, "card_hours": 0.2}, "ωB97M-V": {"core_hours": 23.59, "card_hours": 0.39}, "searches, and other runs": {"core_hours": 506.2, "card_hours": 0.19}}}